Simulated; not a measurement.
{"formula": "Na2V3O5(PO4)2", "space_group": "Pccn", "property": "refractive index and optical absorption", "method": {"name": "r²SCAN+U by independent particles, moved to HSE06's gap, without excitons, local fields, phonons or spin–orbit coupling", "program": "dft", "known_error": "We have no test on magnets, and in our tests on 54 other crystals with direct gaps over 1.2 eV, it missed the refractive index measured below the gap by 3% on average."}, "notes": ["The onsets share the error of HSE06's gap. In our tests on seven magnetic oxides of Ti or V, HSE06's gap was 0.9 to 2.2 eV wider than the measured one.", "The remaining notes are on the crystal's structure and ground state.", "r²SCAN+U can choose the wrong magnetic order, or give one to a crystal that really has none.", "A U can give moments to a compound with one d electron that really has none, as it does the metal SrVO₃, and VO₂, whose ions really pair."], "caution": "Some of these results are doubtful; see the notes after them.", "values": {"refractive_index_at_long_wavelengths": 1.92, "electronic_permittivity": 3.7, "refractive_index_at_589_nm": 2.09, "refractive_index_at_589_nm_by_polarisation": {"along a": 2.3, "along b": 1.92, "along c": 2.02}, "birefringence_at_long_wavelengths": 0.204, "birefringence_at_589_nm": 0.376, "abbe_number": null, "onset_of_direct_absorption_at_1_per_μm_eV": 2.55, "onset_above_band_gap_eV": 0.01, "onset_of_direct_absorption_at_10_per_μm_eV": 2.55, "direct_absorption_at_589_nm_per_μm": 0, "efficiency_of_an_ideal_solar_cell_0.5_μm_thick_by_direct_absorption_percent": 8.6}, "structure": {"cell": {"a": 10.24, "b": 12.001, "c": 8.292}, "sites": [["Na", "8e", 0.2194, 0.5371, 0.1042], ["V", "4c", 0.25, 0.25, 0.0616], ["V", "8e", 0.0207, 0.6344, 0.7572], ["P", "8e", 0.0117, 0.6196, 0.3702], ["O", "4c", 0.25, 0.25, 0.3681], ["O", "8e", 0.059, 0.7079, 0.2491], ["O", "8e", 0.0603, 0.5074, 0.3032], ["O", "8e", 0.0781, 0.6391, 0.5352], ["O", "8e", 0.102, 0.1565, 0.6075], ["O", "8e", 0.1372, 0.1193, 0.1112], ["O", "8e", 0.1461, 0.5878, 0.8511]], "relaxed_in": "r²SCAN+U (U = 1 eV on V)", "starting_structure": "a calculated one from the Materials Project"}, "ground_state": {"method": "r²SCAN+U", "program": "dft", "energy_above_hull_meV_per_atom": 0, "magnetic_order": "ferromagnetic", "kind_of_order_is_decided_in_this_method": false}, "notes_on_the_results": {"notes": ["Every transition is moved up by 1.29 eV, which makes the least direct gap 2.55 eV, as in HSE06. That is also its band gap, to within 0.02 eV.", "The transition across r²SCAN+U's least direct gap, at Γ, is weak: its Kane energy 2|p|²/m is 0.23 eV, as a mean over polarisations (0.56 along a, 0.14 along b and 0.00 along c). That is summed over the 2 transitions within about 0.03 eV of the lowest. The first transition at that point whose mean Kane energy is 1 eV or more lies 2.51 eV higher. But absorption is strong just above that gap, so the transition across the least direct gap doesn't describe the edge.", "The polarisations' onsets lie close together: their spread, from where one reaches 1 per μm to where all do, is 0.05 eV.", "Up to 10 eV, the mean ε₂, smoothed by 0.1 eV, has 5 peaks, of which the lowest in energy and the most prominent are 3.5 at 2.7 eV, 4.4 at 6.0 eV, 3.4 at 7.5 eV and 3.2 at 8.5 eV.", "The mean index rises by 0.9899 from 656 to 486 nm, for an Abbe number of 1.1, which doesn't count, since the crystal absorbs at or near those wavelengths.", "Sunlight (AM1.5G) offers 5.7 mA/cm² above the band gap of 2.54 eV, of which a film 500 nm thick on a mirror, with no reflection at its front, absorbs 4.2. With only the radiative loss of a perfect absorber with that gap, a film's efficiency would be 8.6%. That is as uncertain as the absorption near the edge.", "The shift exceeds the gap that it corrects, so the strength of the absorption near the edge is uncertain. Where that absorption is strong, the index is uncertain too, even at long wavelengths. In a magnet one shift for all transitions is crude, and those within an ion's own shell, which colour many such crystals, are missing.", "The remaining notes are on the crystal's structure and ground state.", "The magnetic order is undecided, since the lowest states are too close to rank with confidence.", "The gap depends on the order: in r²SCAN+U and on the same k-points, another state, with opposed spins and no net moment, has a gap that is 0.08 eV wider."]}, "run_times": {"this_property": ["HSE06 single point with band energies (80 atoms, 4 k-points, bands at 4 k-points, spin-polarised): 2.1 min on 32 vCPUs (Intel Xeon).", "r²SCAN+U single point with independent-particle optics (80 atoms, 48 k-points, 576 bands, k·p interpolation between the k-points, spin-polarised): 18 min on 16 vCPUs (Intel Xeon).", "r²SCAN+U single point with independent-particle optics (80 atoms, 48 k-points, 1 k-point for the optics, 159 empty bands, spin-polarised): 6.1 min on 16 vCPUs (Intel Xeon).", "Together these used 7.4 vCPU-hours."]}}